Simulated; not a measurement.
{"property": "migration barrier of a dopant or an impurity", "host": "GaP", "host_structure": "zinc-blende", "guest": "He", "defect": "interstitial He", "charge": 0, "unpaired_electrons": 0, "choice_of_charge": "Only this charge was tried. It needn't be the stable one at a given Fermi level.", "definition": "The highest point of the lowest path that was found on which the guest can travel without end in at least one direction, counted from the defect's lowest form (a form is a relaxed local minimum), at a fixed charge and spin. As for diffusion in equilibrium, the path needn't pass through that form, though a guest that starts there has to get out of it first. The guest may take a host atom's site while that atom stays beside it (within 3.3 Å for the lowest form, unless the path has a lower one, and about 4.7 Å on the way, or 0.3 Å more in the larger cell). It leaves out the energy to form the defect, and any trapping at others.", "method": "Plane-wave PAW DFT in our DFT code, on the host's r²SCAN lattice, with the supercell fixed and all atoms free. Forms were relaxed from many starts and joined by climbing-image elastic bands, in r²SCAN at 420 eV, in 64 sites with 2×2×2 k-points. The search then went on from its low forms and hops in 216 sites with one mean-value k-point. In all it took 39 relaxations and 10 bands in r²SCAN. r²SCAN's barrier is from single points on the deciding structures, at 520 eV with 2×2×2 k-points. HSE06's adds to each of those the change from r²SCAN to HSE06 in the 64-site cell, where both relaxed the forms and the bands. HSE06 had no search of its own. The barrier has no spin polarisation. Single points at 420 eV, with the searches' k-points, then tested the lowest form and the highest saddle against r²SCAN's triplet and, if that lay under 2.5 eV above, against a start with opposite spins. Warnings about magnetism can come from those. There is no zero-point, thermal, spin–orbit or added dispersion term.", "known_errors": "Against measured barriers of interstitials, r²SCAN missed 13 in covalent semiconductors, mostly silicon, by 0.11 eV on average (at worst 0.75 too low); 5 of H, Li and He in TiO₂, SnO₂ and In₂O₃ by 0.42 eV on average (at worst 1.15 too low); and 10 loosely measured ones, most in nitrides, by 0.43 eV on average (at worst 1.15 too low). HSE06 did about as well. None was of a halogen or in HfO₂, ZrO₂ or Al₂O₃, and a measured barrier can include trapping or be along a harder direction. The search can miss a lower form or path. A second one, with other random starts and twice the effort, moved 3 of 97 barriers by over 0.1 eV. VASP, on the same structures, came within 0.02 eV of 18 r²SCAN barriers of closed-shell defects in hosts with a gap, on average, and 0.11 at worst.", "migration_barrier_eV": {"r2SCAN": 0.78, "HSE06": 0.75}, "r2SCAN_barrier_is_for_travel": "in all three dimensions", "directions": {"about": "These are r²SCAN's as relaxed, and those by extent count from form A. Directions and planes are in the conventional cell, and stand for their equivalents, which together may span more dimensions than one path does. All but the lowest had a lighter search, and so are upper bounds.", "r2SCAN_barriers_by_extent_of_travel_eV": {"in all three dimensions": 0.78}}, "path": {"about": "Structures and energies here are r²SCAN's as relaxed, before the final single points, and energies count from form A. A letter stands for all of a form's copies by symmetry, and a hop may be taken either way. Up to five of the lowest forms are listed, with those on the path. Other atoms than those named may lie well off their sites.", "forms": {"A": {"r2SCAN_energy_eV": 0.0, "is": "He between the sites. Nearest to the guest are 4 Ga at 2.41 Å and 6 P at 2.74 Å."}, "B": {"r2SCAN_energy_eV": 0.18, "is": "He between the sites. Nearest to the guest are 4 P at 2.41 Å and 6 Ga at 2.74 Å."}}, "hops": [{"hop": 1, "between": ["B", "A"], "largest_moves": "He by 2.4 Å", "r2SCAN_energies_along_it_eV": [0.18, 0.44, 0.78, 0.56, 0.21, 0.0], "is_the_highest": true}], "a_sequence_of_hops_that_repeats": [1, 1], "at_the_highest_saddle": "Nearest to the guest are 3 P at 2.33 to 2.34 Å and 3 Ga at 2.34 Å."}, "r2SCAN_as_relaxed_by_sites_in_the_supercell_eV": {"64": 0.79, "216": 0.78, "64, for the larger cell's form and saddle": 0.79}, "structures": {"about": "The cells are the host's r²SCAN ones. The atoms are those within 4.5 Å of the guest, in Å from it, as r²SCAN relaxed them. The saddle needn't lie beside the lowest form.", "space_group": "F-43m (216)", "conventional_cell_ang": [[5.451, 0.0, 0.0], [0.0, 5.451, 0.0], [0.0, 0.0, 5.451]], "supercell_ang": [[0.0, -16.353, 0.0], [-16.353, 0.0, 0.0], [0.0, 0.0, -16.353]], "lowest_form": ["He 0.00 0.00 0.00", "Ga -1.39 1.39 1.39", "Ga 1.39 1.39 -1.39", "Ga -1.39 -1.39 -1.39", "Ga 1.39 -1.39 1.39", "P 0.00 2.74 0.00", "P 0.00 0.00 -2.74", "P -2.74 0.00 0.00", "P 2.74 0.00 0.00", "P 0.00 0.00 2.74", "P 0.00 -2.74 0.00"], "highest_saddle": ["He 0.00 0.00 0.00", "P -0.77 -2.06 0.77", "P 2.06 0.77 0.77", "P -0.77 0.77 -2.07", "Ga 0.68 -0.68 2.14", "Ga -2.14 -0.68 -0.68", "Ga 0.68 2.14 -0.68", "P 1.98 -1.98 -1.98", "Ga 0.62 -3.37 -0.62", "Ga 3.37 -0.62 -0.62", "Ga 0.62 -0.62 -3.37", "Ga -2.07 2.07 2.07", "P -0.71 0.71 3.45", "P -3.45 0.71 0.71", "P -0.71 3.45 0.71"]}, "warnings_in_any_run_including_those_set_aside": {"cutoff_below_recommended": "The cutoff of 420 eV is below the recommended 700 eV.", "neb_end_point": "The last end point is at least 0.175 eV higher than another geometry on the same side of the energy maximum, so the barrier from this end point is underestimated.", "lost_moment": "An atom or the cell lost its initial magnetic moment."}, "run_times": ["a first look at one charge, with several r²SCAN relaxations side by side, in our DFT code (65 atoms): 430 s on 16 vCPUs (AMD EPYC).", "a stretch of the search, which is many r²SCAN relaxations and elastic bands, in our DFT code, 2 runs (65 to 217 atoms): 1,534 to 2,075 s each on 16 vCPUs (AMD EPYC).", "r²SCAN single point, in our DFT code, 2 runs (65 atoms): 54 to 85 s each on 16 vCPUs (AMD EPYC, Intel Xeon).", "r²SCAN single point, at the higher cutoff and on the finer mesh, in our DFT code, 3 runs (217 atoms): 336 to 392 s each on 16 vCPUs (AMD EPYC).", "relaxations in r²SCAN and then in HSE06, in our DFT code, 2 runs (65 atoms): 425 to 461 s each on 16 vCPUs (AMD EPYC).", "elastic bands in r²SCAN and then in HSE06, with their ends' relaxations, in our DFT code (65 atoms): 909 s on 16 vCPUs (AMD EPYC).", "HSE06 single point, in our DFT code (65 atoms): 506 s on 16 vCPUs (AMD EPYC).", "r²SCAN single points that test a closed shell against spin-polarised states, in our DFT code (217 atoms): 779 s on 16 vCPUs (AMD EPYC).", "r²SCAN and HSE06 single points that test a closed shell against spin-polarised states, in our DFT code, 2 runs (65 atoms): 2,319 to 2,869 s each on 16 vCPUs (AMD EPYC)."]}